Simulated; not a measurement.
{"formula": "LaYAgSn", "space_group": "F-43m", "property": "magnetic ground state among collinear orders", "method": {"name": "r²SCAN", "program": "dft", "known_error": "On metals with no moment on V to Ni or in an f shell in our tests, it told rightly whether a magnet has a net moment or is an antiferromagnet in 4 of 7, gave moments to 7 of 18 that have no magnetic order, and made weak magnets' moments several times too large. Its competing phases and elements may have used any of our builds. Put on one zero, their energies agreed within 0.13 meV per atom in nine of ten, but about one magnetic run in fifty ended in another state."}, "notes": ["The moments are spins alone, and a site's is that within a sphere whose radius is about 0.4 of its atom's shortest bond.", "The values with spin–orbit coupling rest on a further run, with no atom moved and the spins started along c. All the others leave it out.", "The polarisation is averaged over about 0.1 eV."], "caution": "Some of these results are doubtful; see the notes after them.", "values": {"magnetic_order": "ferromagnetic", "kind_of_order_is_decided_in_this_method": true, "net_moment_μB_per_formula_unit": 0.94, "magnetisation_T": 0.1, "site_moments_μB": {"La": 0.21, "Y": 0.26, "Ag": 0.06, "Sn": -0.07}, "spin_polarisation_at_fermi_level_percent": 16, "with_spin_orbit": {"sizes_of_spin_moments_μB": {"La": 0.21, "Y": 0.26}, "net_spin_moment_μB_per_formula_unit": 0.93}, "without_it_on_the_same_k_points": {"sizes_of_spin_moments_μB": {"La": 0.21, "Y": 0.26}, "net_spin_moment_μB_per_formula_unit": 0.93}, "list_of_orders": [{"order": "parallel spins", "energy_meV_per_magnetic_atom": 0}, {"order": "spins opposed in 2/3 of the Y–Y pairs at 5.37 Å (0.1 μB on La)", "energy_meV_per_magnetic_atom": 10.0}, {"order": "no moments", "energy_meV_per_magnetic_atom": 17.6}]}, "structure": {"cell": {"a": 7.6}, "sites": [["La", "4a", 0, 0, 0], ["Y", "4b", 0.5, 0.5, 0.5], ["Ag", "4c", 0.25, 0.25, 0.25], ["Sn", "4d", 0.75, 0.75, 0.75]], "relaxed_in": "r²SCAN", "starting_structure": "a calculated one from the Alexandria database"}, "ground_state": {"method": "r²SCAN", "program": "dft", "energy_above_hull_meV_per_atom": 103}, "notes_on_the_results": {"notes": ["By their coarse meshes of k-points, the list's energies can be several meV off.", "DFT often gives a metal weak moments that the real one lacks, so this one's may not be real.", "This is the lowest state found from eight collinear starts. The list's distances and energies, per La or Y atom, are from rougher runs with fewer k-points, on the structure relaxed from parallel spins. With the full k-points, and relaxed only where that promised a gain, the best other state lies 10.4 meV per La or Y atom higher."]}}